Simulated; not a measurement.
{"formula": "Y3Pt8Au", "space_group": "R3m", "property": "Bader charges", "method": {"name": "r²SCAN, with Bader's analysis of the density", "program": "our DFT code", "known_error": "In our tests on over 100 crystals, our DFT code's and VASP's mean charges of an element differed by 0.01 e in the median, and by about 0.3 e at most, in perchlorates, where our DFT code's match a calculation with all the electrons."}, "notes": ["Sites are numbered by element in the order of the structure's list, and are given only where an element's atoms differ by 0.05 e or more.", "A Bader charge is not an oxidation state: in a salt it's usually smaller, and in an alloy it also counts how the atoms share the space.", "Our own script averages the atoms' charges, and gives any maximum of the density on a bond between two like atoms of a non-metal or metalloid to those atoms.", "Electrons between the atoms, as in an electride, count as an atom's unless the density has a maximum there.", "The values leave out spin–orbit coupling."], "structure": {"cell": {"a": 5.365, "c": 26.41}, "sites": [["Y", "3a", 0, 0, 0], ["Y", "3a", 0, 0, 0.1308], ["Y", "3a", 0, 0, 0.5204], ["Pt", "3a", 0, 0, 0.3207], ["Pt", "3a", 0, 0, 0.8207], ["Pt", "9b", 0.1664, 0.8336, 0.4053], ["Pt", "9b", 0.1685, 0.8315, 0.9029], ["Au", "3a", 0, 0, 0.6382]], "relaxed_in": "r²SCAN", "starting_structure": "a calculated one from the Alexandria database"}, "values": {"mean_charges_e": {"Y": 1.84, "Pt": -0.64, "Au": -0.37}, "charges_of_unlike_sites_e": {"Pt1": -0.51, "Pt2": -0.74, "Pt3": -0.66, "Pt4": -0.64}, "mean_basin_volumes_Å3": {"Y": 14.3, "Pt": 19.4, "Au": 21.1}}, "ground_state": {"method": "r²SCAN", "program": "our DFT code", "energy_above_hull_meV_per_atom": 15, "magnetic_order": "none"}, "run_times": {"this_property": ["Our DFT code, r²SCAN single point with Bader charges (12 atoms, 500 k-points): 71 s on 4 vCPUs (Intel Xeon)."]}}